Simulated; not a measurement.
{"formula": "NaInF3", "space_group": "C2/m", "property": "orbital make-up of the electronic states", "method": {"name": "r²SCAN, with Löwdin's projections of the states", "program": "our DFT code", "known_error": "In our tests on 61 crystals, our DFT code and VASP agreed within 0.05 eV on a centre and 1 point on a share nine times in ten, but another choice of orbitals often changes a share by 10 to 60% of itself, and typically moves a centre by 0.1 eV, or by 0.3 for an early metal's d and 0.7 for a metal's p."}, "notes": ["Our DFT code projects the states on free atoms' orbitals, made orthogonal by Löwdin's method, and our own script averages over energy, so counts and shares are approximate.", "A shell's centre is the mean energy of the middle 80% of its filled states, over all its element's atoms, and its marks are the means around their 10% and 90% points. Its count includes its share of the bonds, so a formally empty shell has one too.", "What a shell has below the lowest energy that is counted, as in the 2s bands of N, O and F, is left out, so its count can be short.", "Energies are from the valence-band top, and states are counted down to −12 eV, or −17 for In 5s. A shell may have gaps between its marks, so its centre is a mean and needn't be a level. Weight in a distant band can pull a mark far out, and the centre too.", "The shares of the highest filled and the lowest empty state are means over any states that are degenerate with them. Those within 0.3 eV can differ, since a flatter band nearby can outweigh that state.", "The rest of the states lies in shells that aren't named, such as most elements' outer s, or in no orbital, as between the atoms. Most metals' empty p shells aren't projected on, so their neighbours' counts and shares take in part of that weight.", "These states are calculated without spin–orbit coupling, which would split In 5p.", "The remaining notes are on the crystal's structure and ground state.", "The gap of a halide in r²SCAN is typically 25 to 35% too narrow, by our tests."], "caution": "The crystal's structure or ground state is in some doubt; see the notes after the results.", "values": {"filled_shells": {"In 5s": {"electrons_per_atom": 0.8, "centre_eV": -4.02, "lower_mark_eV": -6.3, "upper_mark_eV": -0.1}, "In 5p": {"electrons_per_atom": 0.8, "centre_eV": -3.33, "lower_mark_eV": -5.3, "upper_mark_eV": -0.2}, "F 2p": {"electrons_per_atom": 5.6, "centre_eV": -3.71, "lower_mark_eV": -5.2, "upper_mark_eV": -2.8}}, "shares_within_0.3_eV_of_the_valence_band_top_percent": {"In 5s": 35, "In 5p": 32, "F 2p": 30, "the rest": 3}, "shares_within_0.3_eV_of_the_conduction_band_bottom_percent": {"In 5s": 53, "F 2p": 12, "In 5p": 3, "the rest": 32}, "shares_of_the_highest_filled_state_percent": {"In 5s": 38, "In 5p": 32, "F 2p": 27, "the rest": 3}, "shares_of_the_lowest_empty_state_percent": {"In 5s": 51, "F 2p": 10, "In 5p": 3, "the rest": 37}}, "structure": {"cell": {"a": 11.916, "b": 3.367, "c": 8.236, "beta": 108}, "sites": [["Na", "4i", 0.1802, 0, 0.1179], ["In", "4i", 0.4513, 0, 0.3259], ["F", "4i", 0.0466, 0, 0.2544], ["F", "4i", 0.1813, 0, 0.705], ["F", "4i", 0.3646, 0, 0.0655]], "relaxed_in": "r²SCAN", "starting_structure": "a calculated one from the Alexandria database"}, "ground_state": {"method": "r²SCAN", "program": "our DFT code", "energy_above_hull_meV_per_atom": 33, "magnetic_order": "none"}, "notes_on_the_results": {"notes": ["The remaining notes are on the crystal's structure and ground state.", "The crystal's relaxation began in space group P-1 with 10 atoms in the primitive cell, and ended within 0.03 Å of the higher symmetry of space group C2/m.", "Learned potentials relaxed some other structures of this formula and put them higher, and DFT didn't calculate them, so one may still be lower."]}, "run_times": {"this_property": ["Our DFT code, r²SCAN single point with density of states (10 atoms, 160 k-points, 1,190-point k-mesh for the density of states): 11 s on 16 vCPUs (AMD EPYC)."]}}